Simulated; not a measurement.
{"material": "amorphous Sn₇₅Al₁₇In₈ oxide", "nominal_atomic_percent": {"Al": 5.91, "In": 2.78, "O": 65.22, "Sn": 26.09}, "how_its_cells_were_made": "The learned potential PET-MAD-S 1.6 cooled 6 melts of about 100 atoms (starting temperature 3200 to 3900 K) at 71 to 86 K/ps, with its pressure corrected to DFT's, to 45% of their starting temperature, and then to 300 K in a few ps. VASP, in r²SCAN+rVV10 without spin, then relaxed each glass's atoms and volume at 0 K. Springs kept the hot anions from pairing. So fast a quench leaves more disorder than a real glass has, and the composition may really crystallise or unmix.", "cell": "Number 4 of 6. One cell's values scatter about the glass's.", "atoms_in_the_cell": {"Al": 5, "In": 3, "O": 64, "Sn": 26}, "structure": {"method": "A learned potential's quench, last relaxed in r²SCAN+rVV10 by our DFT code.", "cubic_cell_side_angstrom": 10.702, "positions_angstrom": {"Al": [[4.67, 10.54, 2.79], [6.0, 6.37, 7.98], [6.66, 1.94, 1.14], [5.05, 3.71, 9.54], [8.43, 8.52, 0.04]], "In": [[9.83, 7.65, 7.96], [1.68, 0.29, 3.54], [1.82, 2.54, 6.05]], "O": [[3.82, 0.07, 4.35], [3.35, 6.94, 10.23], [1.22, 7.25, 1.44], [0.16, 1.01, 2.2], [9.32, 3.26, 3.45], [1.13, 5.12, 10.26], [3.79, 2.0, 6.36], [0.71, 4.24, 2.24], [5.76, 6.45, 3.76], [2.35, 1.37, 8.7], [10.67, 2.4, 10.43], [0.39, 3.9, 5.58], [9.51, 9.92, 0.29], [9.67, 6.26, 2.83], [6.33, 1.91, 5.67], [6.8, 2.84, 2.65], [0.95, 0.62, 5.53], [8.3, 1.47, 9.23], [6.91, 5.87, 1.47], [8.36, 4.51, 8.54], [4.52, 3.54, 3.78], [2.02, 2.35, 3.86], [2.45, 2.6, 0.86], [1.06, 8.09, 8.87], [7.95, 7.72, 4.32], [8.76, 0.57, 4.19], [3.78, 9.94, 9.86], [8.41, 8.86, 8.92], [0.66, 6.51, 4.83], [7.55, 7.07, 7.25], [1.29, 10.68, 10.46], [3.32, 4.28, 9.06], [5.99, 0.19, 8.08], [6.45, 3.35, 0.05], [3.28, 10.07, 7.26], [2.7, 5.61, 3.36], [3.1, 4.42, 5.91], [9.98, 8.66, 6.06], [5.86, 8.66, 5.95], [5.5, 7.98, 8.54], [9.21, 4.37, 0.8], [8.83, 2.54, 6.38], [8.08, 10.63, 6.76], [5.57, 5.52, 6.51], [3.03, 10.41, 2.02], [4.13, 4.77, 1.43], [0.22, 5.91, 7.77], [5.21, 0.93, 1.47], [4.53, 7.89, 1.66], [6.03, 9.58, 3.18], [5.69, 3.0, 7.92], [8.51, 8.58, 1.99], [8.36, 1.36, 1.35], [9.04, 5.44, 5.6], [10.69, 10.57, 7.98], [5.89, 5.41, 9.43], [6.84, 4.28, 4.68], [3.01, 6.92, 7.19], [0.67, 3.12, 7.92], [9.08, 6.81, 10.48], [4.49, 1.96, 9.89], [6.66, 8.5, 0.37], [0.01, 9.47, 3.49], [3.04, 8.03, 4.58]], "Sn": [[4.08, 9.3, 5.6], [6.64, 7.85, 2.5], [9.87, 10.68, 5.96], [3.06, 6.58, 1.59], [4.25, 1.14, 8.06], [9.29, 10.44, 2.31], [9.84, 4.26, 7.2], [4.99, 3.58, 5.82], [2.6, 6.26, 5.34], [10.03, 2.71, 1.63], [10.02, 0.64, 9.73], [7.81, 2.41, 4.43], [1.7, 3.18, 9.64], [10.4, 4.84, 4.06], [4.82, 8.3, 10.37], [6.94, 9.14, 7.55], [10.54, 5.93, 0.97], [9.95, 7.8, 4.19], [7.15, 6.21, 5.36], [7.34, 1.74, 7.55], [2.07, 6.24, 8.78], [2.79, 3.66, 2.66], [7.69, 5.0, 10.38], [5.86, 4.65, 2.73], [3.23, 0.8, 0.38], [1.84, 9.92, 8.7]]}}, "density": {"method": "The volume that VASP's r²SCAN+rVV10 gave after the learned potential's quench.", "known_error": "It was 4% from the measured density (root mean square) in 45 oxide glasses and dense films.", "g_per_cm3": 6.22}, "thermal_conductivity": {"method": "Calculated by the harmonic theory of Allen and Feldman, in r²SCAN+rVV10 without spin, by our plane-wave PAW DFT code. That relaxed the cell's atoms again at its volume, to 0.003 eV/Å, and found its force constants by perturbation theory, at 500 eV and Γ. They were interpolated to 4×4×4 wavevectors, with the long-ranged forces of the Born charges. A mode's diffusivity sums its couplings to the others by the heat flux, and we gave that sum's delta function a Gaussian's standard deviation of 1.2 meV, which is four spacings of the lower half of the modes. The modes have Bose–Einstein statistics, and the structure is frozen at every temperature. Anharmonicity, the long free paths of sound waves, any electrons' heat and a film's interfaces are left out.", "known_error": "It usually reads low, and it failed its check on films. For about 55 bulk oxide glasses at room temperature, it gave a median 0.8 of the measured value, and 0.65 to 1.1 for eight in ten. About a quarter of those were measured as diffusivities, which we multiplied by our own heat capacities. For 19 oxide and nitride films the median was 0.8 too, but that range was 0.5 to 1.6, and it predicted the changes between one laboratory's films no better than assuming none. In–Zn and In–Ga–Zn oxides read 0.45 to 0.75, and no oxide of Hf or Zr could be checked. Other temperatures are nearly unchecked, and the cold values can be much lower still, as Si₃N₄'s was at 100 K.", "at_300_k_w_per_m_k": 0.799, "along_x_y_and_z_at_300_k_w_per_m_k": [0.831, 0.749, 0.816], "by_temperature_w_per_m_k": {"100 K": 0.427, "150 K": 0.572, "200 K": 0.674, "250 K": 0.747, "300 K": 0.799, "400 K": 0.863, "500 K": 0.899, "600 K": 0.92}}, "dielectric_response": {"method": "Perturbation theory in r²SCAN+rVV10 by our DFT code, on a shifted 2×2×2 mesh, with the ions' part from the harmonic modes at Γ. One soft mode can dominate that part in a cell.", "known_error": "These weren't themselves checked against measurements. In 356 oxide cells both constants were a median 2% above those of a method in VASP, whose static constant erred by about 25% against measured oxides. That one was 1.6 to 1.8 times too high for five of nine films with much La or Zr, and only 0.4 to 0.6 of the four highest measured constants, those of Nb₂O₅, SrTa₂O₆, LaLuO₃ and a bismuth borate.", "electronic_dielectric_constant": 4.08, "static_dielectric_constant": 14.8, "mean_born_charges_e": {"Al": 2.96, "In": 3.46, "O": -2.05, "Sn": 4.07}}, "run_times": ["r²SCAN+rVV10 relaxation, perturbation theory with a field and Allen–Feldman sums in our DFT code (98 atoms): 618 s on 16 vCPUs (AMD EPYC)."]}